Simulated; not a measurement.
{"property": "core-level binding energies and their shifts (XPS)", "surface": "bare Si(100), with buckled dimers (p(2×2))", "species": "W(CO)6 (hexacarbonyltungsten), adsorbed whole. 2 of its O are each bonded to 1 Si of the surface; 1 of its C is bonded to 1 Si of the surface.", "structure_from": "r²SCAN+rVV10 in our DFT code relaxed it, after a search with a learned potential. It's the lowest structure found in which the adsorbate stays whole, but the search also met a lower product of a reaction. In that functional it lies at -0.74 eV from the clean slab and the free adsorbate.", "series": ["Core levels after adsorption of the metal carbonyls on bare Si(100), with buckled dimers (p(2×2)), changing the metal", "Core levels after adsorption of compounds of W on bare Si(100), with buckled dimers (p(2×2)), changing the ligands", "Core levels after adsorption of W(CO)6 on the bare (100) faces of group IV, changing the crystal", "Core levels after adsorption of W(CO)6 on Si(100), changing how the surface is ended"], "slab": "The slab was cut from the bulk crystal, with 7 atomic layers and an H-capped back. The lowest 2 layers and their H are held. Here its cell has 56 Si, 16 H, W, 6 C and 6 O in all, on 1.18 nm², which makes 0.85 of the added species per nm². The p(2×2) buckling stands in for the real face's closely related c(4×2).", "definition": "A binding energy is the energy that takes one electron out of that atom's core shell, with the other electrons relaxed and the nuclei held, as in the main line of an X-ray photoelectron spectrum (XPS). It counts from the clean face's vacuum level, with the substrate's own lines held where they are on the clean face, as spectra are aligned in practice. A measured spectrum counts from the sample's Fermi level, and so lies several eV lower, so it's the distances between the lines here, the substrate's included, that compare with one. A shift is this line less the other, so that a positive one is a higher binding energy. Its initial-state part is the change in the depth of the shell's Kohn–Sham level without a hole, and its final-state part is the rest, which is negative where the hole is better screened. Satellites, multiplets and vibrations are left out.", "method": "Plane-wave PAW DFT in VASP 6.6.1, in r²SCAN, HSE06 and PBEsol, all on that one structure, with a cutoff of 450 eV, real-space projectors, Gaussian smearing of 0.05 eV, a shifted 2×2 mesh, and the Coulomb kernel cut off across the vacuum. The PAW files are Si_GW, H, W_sv_GW, C and O. Each energy is the difference of two self-consistent total energies, with and without the hole (ΔSCF). The hole is spherical and has no spin, and the rest of the core is frozen. The runs have no spin. The electron leaves the slab. Our own classical correction turns the thin slab, with a hole in every cell, into a thick solid with one hole. It treats the hole as a charge in a layered dielectric (after Komsa and Pasquarello, Phys. Rev. Lett. 110, 095505, 2013), whose permittivity is the slab's own answer to a field in r²SCAN. With a hole the bands' fillings are held, with few or no empty bands, so VASP's warnings of too few bands and of their order are expected. The energy is minimised until a step gains under 3 meV, or for at most 16 steps (twice, if those still gain over 30), in PBEsol from the ground state's orbitals, and then in each other functional from the last one's. That aims at the state which grows out of the ground state, though where the hole pulls an empty level down, electrons can drift into it. HSE06 took one point of that mesh, plus r²SCAN's change from there to the whole mesh. Charges are Bader's, from critic2, and count the hole's own. They're only a rough guide to a shift, since a hole makes its atom's basin swell, and the border between two atoms of one element moves easily. So a species' gain of Bader electrons overstates what the hole draws from the slab, most of all where its atom is bonded to the surface. A bond here is a distance within about 0.4 Å of the sum of two covalent radii.", "scale": "The calculation gives only differences, so each functional is made to match one measured line of each element, which no shift depends on: W 4f7/2 at 31.4 eV from the Fermi level in tungsten (as given by the X-Ray Data Booklet), with HSE06 made to match r²SCAN on a smaller cell of it; O 1s at 539.9 eV in H2O gas (as given by Ozaki et al., 2016); C 1s at 290.84 eV in CH4 gas (as given by Wang and Chong, 2025); Si 2p3/2 at 107.1 eV in SiH4 gas (our estimate from the 107.3 eV that Ozaki et al., 2016 give for Si 2p, which we take for the doublet's centre).", "known_errors": "Our lab check was on bare and ended faces of Si, Ge, diamond and SiC, small organic molecules on Si and Ge, and bare III–V faces. r²SCAN missed 31 measured shifts between two lines of one element in one sample by 0.12 eV on average, or 25% of their mean size (HSE06 by 0.12 eV and PBEsol by 0.14 eV), and by 0.6 at most, and had the right sign in 24 of the 25 of 0.2 eV or more. It missed 6 distances between lines of unlike elements by 0.17 eV on average, or 0.06% (HSE06 by 0.16 eV and PBEsol by 0.24 eV), and by 0.3 at most. In a change of those from one species or surface to another it missed by 0.23 eV, or 25% of the changes' mean size. That met our own marks. It had no case like this one, with such a species on this sort of substrate, so these values' errors may be larger. A transition metal's own line in a compound is less sure: r²SCAN missed 6 measured shifts of Ti, Cr, Fe and Co between gases by 0.45 eV on average, or 18% (HSE06 by 0.30 eV). The scale of W is set in a metallic crystal, and carries over to other materials less well. On such scales r²SCAN's binding energies of gases were off from measurements by -0.1 to +0.1 eV for Sn, -1.2 to -0.3 eV for Ti, -1.1 to -0.3 eV for Cr, +0.3 to +0.4 eV for Fe and +0.2 to +0.9 eV for Co (at most 0.3%), and no other element was tested. A distance between such a line and another element's has that error too, and shifts between like compounds should be surer. On the molecules by which we chose the PAW files, r²SCAN's shifts differed on average from those of all-electron PySCF, whose whole core relaxes, by 0.07 eV for W (1%; 4 molecules; 0.03 eV in the final-state part alone), 0.03 eV for O (2%; 8 molecules; 0.05 eV in the final-state part alone), 0.05 eV for C (1%; 10 molecules; 0.03 eV in the final-state part alone) and 0.18 eV for Si (7%; 6 molecules; 0.11 eV in the final-state part alone). In tests on a few insulators and semiconductors, a line moved by 0.03 eV on average and 0.16 at most with the holes twice as far apart, at the same coverage (21 holes, in PBEsol); by 0.03 eV on average and 0.10 at most with a thicker slab (9 holes, in PBEsol); by 0.01 eV on average and 0.08 at most with a finer k-mesh (15 holes, in PBEsol); by 0.03 eV on average and 0.13 at most with a cutoff of 600 eV and exact projectors (9 holes, in r²SCAN). No shift of a surface species from a free molecule was checked against measurements, and such a one also has the error of the face's vacuum level. The lines are for this coverage, and include the field of the species in the other cells. In three PBEsol tests outside metals, a quarter of the coverage moved a line by 0.14 to 0.37 eV, or 14 to 27% of the species' change to the vacuum level. A line also depends on its structure: bonds 0.02 Å shorter moved one molecule's Hf 4f by 0.22 eV.", "substrate": {"about": "Its own lines are of a hole on one atom near the clean slab's middle, which is only 4 Å under its outermost atoms, moved by their initial-state shifts to the mean of that element's atoms there.", "binding_energy_eV": {"Si 2p3/2": {"r²SCAN": 104.24, "HSE06": 104.29, "PBEsol": 104.34}}, "standard_deviation_of_those_atoms'_levels_in_r²SCAN_eV": {"Si": 0.17}, "electronic_permittivity_in_the_slab's_middle_in_r²SCAN": 12.4, "change_of_the_vacuum_level_from_the_clean_face's_in_r²SCAN_eV": -0.15}, "lines": [{"line": "W 4f7/2", "atom": "W1", "which_is": "W in W(CO)6, bonded to 6 C", "atoms_like_it_with_itself": 1, "bond_lengths_ang": {"C": [1.95, 2.04, 2.06, 2.06, 2.1, 2.15]}, "height_over_the_clean_face's_outermost_heavy_atom_ang": 3.0, "binding_energy_eV": {"r²SCAN": 36.75, "HSE06": 36.51, "PBEsol": 36.61}, "in_r²SCAN": {"bader_charge_without_and_with_the_hole_e": [1.61, 1.32], "species'_gain_of_bader_electrons_with_the_hole": 0.27, "correction_for_the_hole's_images_already_included_eV": 3.03}}, {"line": "O 1s", "atom": "O2", "which_is": "O in W(CO)6, bonded to C, and to Si of the surface", "atoms_like_it_with_itself": 1, "bond_lengths_ang": {"C": [1.31], "surface Si": [1.83]}, "height_over_the_clean_face's_outermost_heavy_atom_ang": 1.3, "doubt": "Its energy was slow to settle, probably as electrons drifted into a level that the hole pulls down. So every functional's value may include some or all of that transfer, and a measured line may be split, or lie higher. ", "binding_energy_eV": {"r²SCAN": 537.26, "HSE06": 537.23, "PBEsol": 537.26}, "in_r²SCAN": {"bader_charge_without_and_with_the_hole_e": [-1.31, -0.82], "species'_gain_of_bader_electrons_with_the_hole": 0.36, "correction_for_the_hole's_images_already_included_eV": 2.79}}, {"line": "O 1s", "atom": "O3", "which_is": "O in W(CO)6, bonded to C, and to Si of the surface", "atoms_like_it_with_itself": 1, "bond_lengths_ang": {"C": [1.2], "surface Si": [1.95]}, "height_over_the_clean_face's_outermost_heavy_atom_ang": 1.3, "doubt": "Its energy was slow to settle, probably as electrons drifted into a level that the hole pulls down. So every functional's value may include some or all of that transfer, and a measured line may be split, or lie higher. ", "binding_energy_eV": {"r²SCAN": 538.72, "HSE06": 538.63, "PBEsol": 538.66}, "in_r²SCAN": {"bader_charge_without_and_with_the_hole_e": [-1.34, -0.84], "species'_gain_of_bader_electrons_with_the_hole": 0.22, "correction_for_the_hole's_images_already_included_eV": 2.91}}, {"line": "C 1s", "atom": "C4", "which_is": "C in W(CO)6, bonded to O and W, and to Si of the surface", "atoms_like_it_with_itself": 1, "bond_lengths_ang": {"O": [1.31], "W": [2.15], "surface Si": [1.96]}, "height_over_the_clean_face's_outermost_heavy_atom_ang": 1.3, "rerun": "So r²SCAN and HSE06 were run again from r²SCAN's own ground state, which stops sooner, with less of that transfer, and those are the values here. Where a transfer is real, the first value may be the better one. PBEsol's correction for the images takes the new dipole too. At first r²SCAN gave 290.29 eV.", "doubt": "Its energy was slow to settle, probably as electrons drifted into a level that the hole pulls down. So every functional's value may include some or all of that transfer, and a measured line may be split, or lie higher. ", "binding_energy_eV": {"r²SCAN": 290.48, "HSE06": 290.74, "PBEsol": 290.5}, "in_r²SCAN": {"bader_charge_without_and_with_the_hole_e": [-0.13, -0.58], "species'_gain_of_bader_electrons_with_the_hole": 0.45, "correction_for_the_hole's_images_already_included_eV": 2.85}}, {"line": "O 1s", "atom": "O5", "which_is": "O in W(CO)6, bonded to C", "atoms_like_it_with_itself": 3, "bond_lengths_ang": {"C": [1.14]}, "height_over_the_clean_face's_outermost_heavy_atom_ang": 4.3, "doubt": "Its energy was slow to settle, probably as electrons drifted into a level that the hole pulls down. So every functional's value may include some or all of that transfer, and a measured line may be split, or lie higher. ", "binding_energy_eV": {"r²SCAN": 538.56, "HSE06": 538.58, "PBEsol": 538.47}, "in_r²SCAN": {"bader_charge_without_and_with_the_hole_e": [-1.13, -0.68], "species'_gain_of_bader_electrons_with_the_hole": 0.24, "range_of_the_like_atoms'_initial-state_shifts_from_this_one_eV": [-0.15, 0.0], "correction_for_the_hole's_images_already_included_eV": 3.13}}, {"line": "O 1s", "atom": "O6", "which_is": "O in W(CO)6, bonded to C", "atoms_like_it_with_itself": 1, "bond_lengths_ang": {"C": [1.14]}, "height_over_the_clean_face's_outermost_heavy_atom_ang": 4.1, "doubt": "Its energy was slow to settle, probably as electrons drifted into a level that the hole pulls down. So every functional's value may include some or all of that transfer, and a measured line may be split, or lie higher. ", "binding_energy_eV": {"r²SCAN": 538.82, "HSE06": 538.93, "PBEsol": 538.75}, "in_r²SCAN": {"bader_charge_without_and_with_the_hole_e": [-1.12, -0.69], "species'_gain_of_bader_electrons_with_the_hole": 0.34, "correction_for_the_hole's_images_already_included_eV": 3.03}}, {"line": "C 1s", "atom": "C7", "which_is": "C in W(CO)6, bonded to O and W", "atoms_like_it_with_itself": 3, "bond_lengths_ang": {"O": [1.14], "W": [2.06]}, "height_over_the_clean_face's_outermost_heavy_atom_ang": 3.8, "doubt": "Its energy was slow to settle, probably as electrons drifted into a level that the hole pulls down. So every functional's value may include some or all of that transfer, and a measured line may be split, or lie higher. ", "binding_energy_eV": {"r²SCAN": 292.13, "HSE06": 292.51, "PBEsol": 292.03}, "in_r²SCAN": {"bader_charge_without_and_with_the_hole_e": [0.9, 0.35], "species'_gain_of_bader_electrons_with_the_hole": 0.25, "range_of_the_like_atoms'_initial-state_shifts_from_this_one_eV": [-0.08, 0.02], "correction_for_the_hole's_images_already_included_eV": 3.1}}, {"line": "C 1s", "atom": "C8", "which_is": "C in W(CO)6, bonded to O and W", "atoms_like_it_with_itself": 2, "bond_lengths_ang": {"O": [1.14], "W": [2.1]}, "height_over_the_clean_face's_outermost_heavy_atom_ang": 3.8, "rerun": "So r²SCAN and HSE06 were run again from r²SCAN's own ground state, which stops sooner, with less of that transfer, and those are the values here. Where a transfer is real, the first value may be the better one. PBEsol's correction for the images takes the new dipole too. At first r²SCAN gave 292.15 eV.", "doubt": "Its energy was slow to settle, probably as electrons drifted into a level that the hole pulls down. So every functional's value may include some or all of that transfer, and a measured line may be split, or lie higher. ", "binding_energy_eV": {"r²SCAN": 292.43, "HSE06": 292.81, "PBEsol": 292.28}, "in_r²SCAN": {"bader_charge_without_and_with_the_hole_e": [0.93, 0.37], "species'_gain_of_bader_electrons_with_the_hole": 0.3, "range_of_the_like_atoms'_initial-state_shifts_from_this_one_eV": [0.0, 0.07], "correction_for_the_hole's_images_already_included_eV": 3.03}}, {"line": "Si 2p3/2", "atom": "Si9", "which_is": "surface Si bonded to 3 Si, and to O of the species", "atoms_like_it_with_itself": 1, "bond_lengths_ang": {"Si": [2.33, 2.34, 2.35], "species O": [1.83]}, "height_over_the_clean_face's_outermost_heavy_atom_ang": -0.5, "binding_energy_eV": {"r²SCAN": 104.9, "HSE06": 104.99, "PBEsol": 104.92}, "shifts": [{"from": "the substrate's own line", "eV": {"r²SCAN": 0.65, "HSE06": 0.7, "PBEsol": 0.58}, "initial-state_part_in_r²SCAN_eV": 0.55, "final-state_part_in_r²SCAN_eV": 0.1}], "in_r²SCAN": {"bader_charge_without_and_with_the_hole_e": [0.41, -0.51], "correction_for_the_hole's_images_already_included_eV": 2.59}}, {"line": "Si 2p3/2", "atom": "Si10", "which_is": "surface Si bonded to 3 Si, and to O of the species", "atoms_like_it_with_itself": 1, "bond_lengths_ang": {"Si": [2.35, 2.35, 2.4], "species O": [1.95]}, "height_over_the_clean_face's_outermost_heavy_atom_ang": -0.4, "binding_energy_eV": {"r²SCAN": 105.31, "HSE06": 105.41, "PBEsol": 105.31}, "shifts": [{"from": "the substrate's own line", "eV": {"r²SCAN": 1.06, "HSE06": 1.12, "PBEsol": 0.97}, "initial-state_part_in_r²SCAN_eV": 0.99, "final-state_part_in_r²SCAN_eV": 0.07}], "in_r²SCAN": {"bader_charge_without_and_with_the_hole_e": [0.13, -0.59], "correction_for_the_hole's_images_already_included_eV": 2.59}}, {"line": "Si 2p3/2", "atom": "Si11", "which_is": "surface Si bonded to 3 Si, and to C of the species", "atoms_like_it_with_itself": 1, "bond_lengths_ang": {"Si": [2.33, 2.33, 2.34], "species C": [1.96]}, "height_over_the_clean_face's_outermost_heavy_atom_ang": -0.5, "binding_energy_eV": {"r²SCAN": 104.28, "HSE06": 104.37, "PBEsol": 104.35}, "shifts": [{"from": "the substrate's own line", "eV": {"r²SCAN": 0.04, "HSE06": 0.08, "PBEsol": 0.01}, "initial-state_part_in_r²SCAN_eV": -0.02, "final-state_part_in_r²SCAN_eV": 0.06}], "in_r²SCAN": {"bader_charge_without_and_with_the_hole_e": [0.46, -0.86], "correction_for_the_hole's_images_already_included_eV": 2.62}}], "agreement_of_the_functionals": {"shifts_whose_sign_they_agree_on": 2, "shifts_whose_sign_they_disagree_on": 0, "other_shifts_within_0.1_eV_of_zero_in_one_or_more": 1, "their_mean_span": "0.11 eV, or 20% of the shifts' mean size"}, "clean_face's_top_atoms'_binding_energies_in_r²SCAN_eV": ["Si bonded to 3 Si, 0.0 Å deep: 103.74", "Si bonded to 4 Si, 1.5 Å deep: 104.27", "Si bonded to 3 Si, 0.7 Å deep: 104.46"], "structure": {"about": "In Å, with z along the outward normal. The atoms with lines are numbered, and the rest of the species and the slab's nearest atoms follow.", "cell_ang": [[10.872, 0.0, 0.0], [0.0, 10.872, 0.0], [0.0, 0.0, 25.0]], "atoms": ["W1 0.00 0.00 0.00", "O2 -1.03 2.36 -1.76", "O3 -1.71 -2.02 -1.70", "C4 -0.24 1.31 -1.69", "O5 -2.64 1.29 1.27", "O6 1.75 2.49 1.07", "C7 -1.69 0.84 0.82", "C8 1.14 1.59 0.75", "Si9 -1.24 2.74 -3.53", "Si10 -2.42 -1.55 -3.46", "Si11 0.38 1.06 -3.53", "C 1.67 -0.81 -0.84", "O 2.60 -1.28 -1.33", "C 0.24 -1.18 1.66", "O 0.35 -1.83 2.60", "C -1.07 -1.29 -1.00", "Si -0.50 -0.81 -4.59", "Si -0.25 4.65 -4.46", "Si 2.30 1.96 -4.52", "Si -3.26 -3.50 -4.45", "Si -3.14 1.74 -4.48", "Si -4.04 0.15 -2.93", "Si -4.47 -2.18 -5.98", "Si 0.93 3.28 -5.98", "Si -1.80 0.55 -6.02", "Si -6.47 -2.85 -3.74", "Si -5.64 -0.80 -4.44"]}, "run_times": ["the ground state of a slab in VASP, in PBEsol and then r²SCAN, with its answer to a field (85 atoms): 541 s on 16 vCPUs (AMD EPYC).", "the ground state of a slab in VASP, in PBEsol and then r²SCAN and then HSE06 (85 atoms): 1,050 s on 16 vCPUs (AMD EPYC).", "a core hole of a slab in VASP, in PBEsol and then r²SCAN, 11 runs (85 atoms): 266 to 611 s each on 16 vCPUs (AMD EPYC, Intel Xeon).", "a core hole of a slab in VASP, in PBEsol and then r²SCAN and then HSE06, 11 runs (85 atoms): 406 to 981 s each on 16 vCPUs (AMD EPYC, Intel Xeon).", "a core hole of a slab in VASP, in r²SCAN, 2 runs (85 atoms): 255 to 752 s each on 16 vCPUs (AMD EPYC, Intel Xeon).", "a core hole of a slab in VASP, in r²SCAN and then HSE06, 2 runs (85 atoms): 941 to 1,177 s each on 16 vCPUs (AMD EPYC)."]}